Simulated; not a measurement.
{"formula": "K3Sm(BO3)2", "space_group": "Pnma", "property": "Bader charges", "method": {"name": "r²SCAN, with Bader's analysis of the density", "program": "our DFT code", "known_error": "In our tests on ten compounds of lanthanides with 4f in the core, our DFT code's charge on the lanthanide was 0.03 to 0.08 e higher than VASP's, and no other element's differed by more."}, "notes": ["A Bader charge is not an oxidation state: in a salt it's usually smaller, and in an alloy it also counts how the atoms share the space.", "Our own script averages the atoms' charges, and gives any maximum of the density on a bond between two like atoms of a non-metal or metalloid to those atoms.", "The remaining notes are on the crystal's structure and ground state.", "Sm is calculated as trivalent, with its 4f electrons held in the core, so their moment and levels are left out. Its PAW file is pslibrary's, regenerated with an added f projector that was set by agreement with VASP.", "Sm's empty 4f level may really lie below the conduction band, and narrow the gap.", "The gap in r²SCAN is usually too narrow, unless a real 4f level lies inside it."], "caution": "The crystal's structure or ground state is in some doubt; see the notes after the results.", "values": {"mean_charges_e": {"K": 0.85, "Sm": 2.24, "B": 2.38, "O": -1.59}, "mean_basin_volumes_Å3": {"K": 19.3, "Sm": 15.1, "B": 1.8, "O": 17.0}}, "structure": {"cell": {"a": 8.982, "b": 7.129, "c": 11.149}, "sites": [["K", "4c", 0.0609, 0.25, 0.1323], ["K", "8d", 0.1967, 0.0035, 0.4038], ["Sm", "4c", 0.1278, 0.25, 0.6699], ["B", "4c", 0.4106, 0.25, 0.1156], ["B", "4c", 0.4392, 0.25, 0.6252], ["O", "4c", 0.0908, 0.25, 0.8859], ["O", "4c", 0.34, 0.25, 0.5323], ["O", "4c", 0.3804, 0.25, 0.7419], ["O", "4c", 0.4911, 0.25, 0.0094], ["O", "8d", 0.1285, 0.5813, 0.669]], "relaxed_in": "r²SCAN", "starting_structure": "a calculated one from the Materials Project"}, "ground_state": {"method": "r²SCAN", "program": "our DFT code", "energy_above_hull_meV_per_atom": 0, "magnetic_order_without_4f_moments": "none"}, "notes_on_the_results": {"notes": ["The remaining notes are on the crystal's structure and ground state.", "Learned potentials relaxed some other structures of this formula and put them higher, and DFT didn't calculate them, so one may still be lower."]}, "run_times": {"this_property": ["Our DFT code, r²SCAN single point with Bader charges (48 atoms, 72 k-points): 41 s on 16 vCPUs (AMD EPYC)."]}}